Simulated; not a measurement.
{"formula": "CaMg5As4", "space_group": "P-3m1", "property": "band gap", "method": {"name": "HSE06, without phonons or spin–orbit coupling, but for the values that name the coupling", "program": "dft", "known_error": "In our tests on 150 semiconductors to which it gave 1 to 4 eV, HSE06 missed the measured gap by 0.3 eV on average, and was up to about 1 eV too narrow in ionic ones."}, "notes": ["HSE06's band edges were sought on its k-mesh, at points where the ground state's bands lie at or near their edges, and where its own levels pointed to a narrower gap. So a place that symmetry doesn't fix is usually taken from those bands, and is only rough.", "Coordinates of k are in the reciprocal axes of the conventional cell."], "values": {"band_gap_eV": 1.67, "gap_type": "indirect", "valence_top_at": "Γ", "conduction_bottom_at": "near k = (0, 0.49, 0.16)", "least_direct_gap_eV": 1.99, "least_direct_gap_at": "Γ", "band_gap_with_spin_orbit_eV": 1.63}, "structure": {"cell": {"a": 4.304, "c": 13.853}, "sites": [["Ca", "1a", 0, 0, 0], ["Mg", "1b", 0, 0, 0.5], ["Mg", "2d", "1/3", "2/3", 0.1895], ["Mg", "2d", "1/3", "2/3", 0.6726], ["As", "2d", "1/3", "2/3", 0.3873], ["As", "2d", "1/3", "2/3", 0.8703]], "relaxed_in": "r²SCAN", "starting_structure": "a calculated one, made by putting other elements into a structure from the Materials Project or the Crystallography Open Database and relaxing it with the learned potential PET-OMat"}, "ground_state": {"method": "r²SCAN", "program": "dft", "energy_above_hull_meV_per_atom": 17, "band_gap_eV": 1.51, "magnetic_order": "none"}, "notes_on_the_results": {"notes": ["The gap with spin–orbit coupling is HSE06's, less the 0.04 eV that the coupling takes from the gap in r²SCAN on this structure."]}, "run_times": {"this_property": ["HSE06 single point with band energies (10 atoms, 54 k-points, bands at 3 k-points): 32 s on 16 vCPUs (AMD EPYC).", "r²SCAN+SOC single point with band energies (10 atoms, 54 k-points, with a search for the band edges over many further k-points): 9 s on 16 vCPUs (AMD EPYC).", "Together these used 11 vCPU-minutes.", "Of these, the runs added for a study of the band edges with spin–orbit coupling (methods run: r²SCAN+SOC) used 2.4 vCPU-minutes.", "A calculation may also rest on runs that weren't added for it."]}}